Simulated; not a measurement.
{"formula": "Sc6Ga3Al", "space_group": "P2_1/m", "property": "magnetic ground state among collinear orders", "method": {"name": "r²SCAN", "program": "dft", "known_error": "On metals with no moment on V to Ni or in an f shell in our tests, it told rightly whether a magnet has a net moment or is an antiferromagnet in 4 of 7, gave moments to 7 of 18 that have no magnetic order, and made weak magnets' moments several times too large. Its competing phases and elements may have used any of our builds. Put on one zero, their energies agreed within 0.13 meV per atom in nine of ten, but about one magnetic run in fifty ended in another state."}, "notes": ["The moments are spins alone, and a site's is that within a sphere whose radius is about 0.4 of its atom's shortest bond.", "A label such as Sc1 counts that element's sites, in the structure's order."], "caution": "Some of these results are doubtful; see the notes after them.", "structure": {"cell": {"a": 8.498, "b": 4.731, "c": 10.336, "beta": 106.29}, "sites": [["Sc", "2e", 0.0416, 0.25, 0.4094], ["Sc", "2e", 0.2492, 0.25, 0.9942], ["Sc", "2e", 0.3698, 0.25, 0.3213], ["Sc", "2e", 0.394, 0.25, 0.614], ["Sc", "2e", 0.6664, 0.25, 0.1966], ["Sc", "2e", 0.8499, 0.25, 0.8224], ["Ga", "2e", 0.1221, 0.25, 0.7097], ["Ga", "2e", 0.7187, 0.25, 0.5317], ["Ga", "2e", 0.9713, 0.25, 0.1146], ["Al", "2e", 0.549, 0.25, 0.8941]], "relaxed_in": "r²SCAN", "starting_structure": "a calculated one from the Alexandria database"}, "values": {"magnetic_order": "antiferromagnetic", "kind_of_order_is_decided_in_this_method": false, "net_moment_μB_per_formula_unit": 0.0, "site_moments_μB": {"Sc1": [0.18, -0.18], "Sc2": [0.1, -0.1], "Sc3": [0.4, -0.4], "Sc4": [0.24, -0.24], "Sc5": [0.3, -0.3], "Sc6": [0.03, -0.03], "Ga2": [0.06, -0.06]}, "list_of_orders": [{"order": "the ground state's order (spins opposed in none of the Sc3–Sc3 pairs at 4.44 Å, all of the Sc5–Sc5 pairs at 4.89 Å, none of the Sc3–Sc5 pairs at 5.74 Å and all at 5.77 Å)", "energy_meV_per_magnetic_atom": -3.2}, {"order": "spins opposed in none of the Sc3–Sc3 pairs at 4.44 Å, all of the Sc5–Sc5 pairs at 4.89 Å, all of the Sc3–Sc5 pairs at 5.74 Å and all at 5.77 Å (0.3 μB on only 3/4 of the Sc)", "energy_meV_per_magnetic_atom": -1.4}, {"order": "parallel spins", "energy_meV_per_magnetic_atom": 0}]}, "ground_state": {"method": "r²SCAN", "program": "dft", "energy_above_hull_meV_per_atom": 87}, "notes_on_the_results": {"notes": ["By their coarse meshes of k-points, the list's energies can be several meV off.", "The magnetic order is undecided, since the lowest states are too close to rank with confidence. One of them has a net moment of 1.9 μB per formula unit, and the values are for another. Spins are parallel out to 4.73 Å, and opposed in all of the Sc5–Sc5 pairs at 4.86 Å and in none of the Sc4–Sc5 pairs at 5.44 Å. That leaves out the Sc atoms with smaller moments. DFT often gives a metal weak moments that the real one lacks, so this one's may not be real.", "This is the lowest state found from 44 collinear starts. The list's distances and energies, per magnetic atom, are from rougher runs with fewer k-points, on the structure relaxed from parallel spins. With the two compared states relaxed and with the full k-points, this state lies 3.3 meV per magnetic atom below parallel spins. The list leaves out further states, from +4.8 up. The atoms that count as magnetic here are half of the Sc."]}}